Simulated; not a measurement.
{"formula": "Ba2LuSbO6", "space_group": "Fm-3m", "property": "band gap", "method": {"name": "HSE06, without phonons or spin–orbit coupling, but for the values that name the coupling", "program": "dft"}, "notes": ["The change that spin–orbit coupling makes to the gap is from HSE06 made self-consistent with it."], "caution": "The crystal's structure or ground state is in some doubt; see the notes after the results.", "structure": {"cell": {"a": 8.365}, "sites": [["Ba", "8c", 0.25, 0.25, 0.25], ["Lu", "4a", 0, 0, 0], ["Sb", "4b", 0.5, 0.5, 0.5], ["O", "24e", 0.2617, 0, 0]], "relaxed_in": "r²SCAN", "starting_structure": "a calculated one from the Materials Project"}, "values": {"band_gap_eV": 5.41, "gap_type": "direct", "valence_top_at": "Γ", "conduction_bottom_at": "Γ", "least_direct_gap_eV": 5.41, "band_gap_with_spin_orbit_eV": 5.41, "least_direct_gap_with_spin_orbit_eV": 5.41}, "ground_state": {"method": "r²SCAN", "program": "dft", "energy_above_hull_meV_per_atom": 0, "band_gap_eV": 4.4, "band_gap_with_spin_orbit_eV": 4.34, "magnetic_order": "none"}, "notes_on_the_results": {"notes": ["The remaining notes are on the crystal's structure and ground state.", "Learned potentials relaxed some other structures of this formula and put them higher, and DFT didn't calculate them, so one may still be lower."], "on_the_method": {"known_error": "In our tests on crystals other than halides to which it gave 4 to 6 eV, HSE06 missed 14 measured band gaps by 0.4 eV on average, nearly always too narrow, and 28 edges of absorption by as much, either way."}}, "run_times": {"this_property": ["HSE06 single point with band energies, 2 runs (10 atoms, bands at 1 k-point): 9 s (3×3×3 k-mesh) and 10 s (4×4×4 k-mesh) on 16 vCPUs (AMD EPYC).", "HSE06+SOC single point with band energies (10 atoms, 3×3×3 k-mesh, bands at 1 k-point): 56 s on 16 vCPUs (AMD EPYC).", "Together these used 20 vCPU-minutes."]}}